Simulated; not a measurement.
{"material": "amorphous SiO₂/largely crystalline HfO₂ with an oxide layer of 50% Bi and 50% Ca", "family": "dipole layers between amorphous silica and largely crystalline hafnia", "design": {"dopant": "Ca", "codopant": "Bi", "share": 50}, "added_cations_1e14_per_cm2": {"Bi": 3.63, "Ca": 3.63}, "method": "Learned potentials made this structure. NEP89 quenched the two films, and PET-MAD relaxed them, and then, with every mass set to 25 u, melted the middle of the stack at 5000 K, held it at 3200 K for 4.5 ps, cooled it to 1400 K in 9 ps and then to 100 K, and relaxed it. r²SCAN at 500 eV (PAW, Γ point, dipole correction) then relaxed it for up to 12 steps, towards 0.12 eV/Å. Atoms tagged 0 stayed where the potentials put them, and those tagged 2 moved as one body. The undoped stacks' and crystalline oxides' values were calculated beforehand in the DFT code, with the same PAW files. A threshold shift is the vacuum step of a blank, which is the same stack with a layer of HfO₂, less this stack's.", "check_against_measurements": "This method missed its check: for six elements, differences between mean shifts were 0.32 V off, where 0.25 was allowed and predicting no change gives 0.44. That supports a large change's direction, and not its size. The other quantities are unchecked. No measured shift was compared for Bi. No measured shift was compared for Ca.", "limits": "There is no silicon channel, gate metal or fixed charge, and the layer was put at the interface by hand. The potentials have no explicit long-range electrostatics. PET-MAD's energies favour large dipoles more than r²SCAN's do, so it probably exaggerates differences between layers. The slab's free faces can set its gap. The melt's height is fixed by an assumed volume for each oxide, which the added thickness mostly repeats.", "note": "This is one small glass. Its step scatters from glass to glass by 0.6 to 1.2 V, depending on the layer, so only the mean of many is a prediction. A state's shares are as the DFT code divides it among the atoms, and another division would give other shares.", "zero_of_the_shifts": "The blank only adds HfO₂ to HfO₂, which should shift nothing, yet its vacuum step lies 0.26 ± 0.05 V from that of the stack with no layer, for an unknown cause. So the zero of these shifts is unsure by about that much, and those from the blank were mostly more negative than the measured ones.", "threshold_shift_of_all_cells_V": {"mean": -0.897, "standard_error": 0.081, "cells": 127, "mean_from_the_stack_with_no_layer": -0.626}, "r2SCAN": {"vacuum_step_hafnia_less_silica_eV": 1.324, "slab_gap_eV": 2.902, "highest_filled_state_shares": {"O": 0.86, "Si": 0.0, "Hf": 0.04, "Ca": 0.0, "Bi": 0.1}, "lowest_empty_state_shares": {"O": 0.71, "Si": 0.19, "Hf": 0.0, "Ca": 0.08, "Bi": 0.02}, "threshold_shift_V": -2.619, "largest_force_left_eV_per_angstrom": 0.097, "dopants": {"Bi": {"effective_coordination_number": 3.81, "oxygen_bond_angstrom": 2.179, "share_of_its_oxygens_on_Si": 0.38, "share_of_its_oxygens_on_Hf": 0.69}, "Ca": {"effective_coordination_number": 4.29, "oxygen_bond_angstrom": 2.303, "share_of_its_oxygens_on_Si": 0.55, "share_of_its_oxygens_on_Hf": 0.55}}, "Si_O_Si_bridges": 42, "oxygens_on_one_Si": 12, "O_O_bonds": 0}, "structure_from_the_learned_potentials": {"cell_angstrom": [10.5, 10.5, 29.0], "elements": "O O Si O O O O Si O O O Si O O O Si O Si Si O O O O O O O Si O Si Si O O O Si O O Si O Si O Si O O O O Si O O Si O Si O O O O Si O O Si O O Si Si O O Si Si O Si Si O O O O Hf O O O O O O O O O Hf Hf O Hf Hf O O Hf O Hf O O O Hf O Hf Hf O O O O O O Hf Hf O O O Hf Hf O O Hf O Hf O O Hf O O O Hf O O O O Hf Hf O Hf O O O Hf O O O O Hf Hf Ca Ca Ca O O O Bi O Bi Ca Bi O O O O O O Bi", "tags": "100010011000011001001011001001101010111110011001111100111000010011110011221211122212221211122112112121212221221112121211222212211112221121112121111111111111111111", "positions_angstrom": [[3.871, 0.318, 12.26], [10.329, 9.98, 5.409], [3.38, 1.358, 6.112], [6.757, 5.049, 8.306], [0.76, 9.441, 9.92], [6.169, 8.656, 5.609], [4.841, 9.188, 7.791], [3.318, 9.513, 13.096], [4.93, 5.53, 13.081], [3.032, 5.545, 5.184], [8.821, 7.913, 5.485], [7.364, 7.682, 6.153], [7.902, 3.769, 6.337], [8.103, 7.504, 10.355], [3.007, 2.001, 10.36], [0.332, 0.782, 6.228], [10.494, 8.426, 7.518], [4.086, 2.114, 9.148], [10.331, 9.633, 8.607], [9.469, 2.91, 8.333], [9.711, 2.934, 10.865], [4.723, 3.605, 8.933], [4.732, 6.281, 9.317], [5.207, 0.93, 9.462], [10.488, 4.592, 6.629], [1.016, 7.548, 5.218], [9.993, 3.912, 9.635], [3.54, 8.05, 5.847], [9.413, 3.357, 6.773], [3.643, 6.566, 12.972], [8.656, 5.882, 12.482], [0.295, 0.471, 7.831], [8.354, 9.557, 14.118], [10.304, 8.426, 5.887], [4.25, 8.13, 12.827], [1.853, 0.997, 5.792], [0.487, 9.044, 11.508], [6.451, 9.328, 9.819], [3.282, 1.835, 11.999], [6.649, 3.451, 13.224], [6.943, 2.002, 13.972], [9.912, 2.078, 5.905], [6.963, 6.157, 5.849], [6.117, 4.569, 10.903], [0.97, 4.45, 9.096], [3.625, 4.202, 5.95], [1.872, 6.428, 7.35], [1.785, 9.193, 12.471], [7.665, 8.489, 9.204], [3.811, 9.123, 10.143], [5.561, 4.914, 9.407], [8.065, 2.023, 17.995], [3.558, 1.579, 7.719], [3.666, 2.724, 5.261], [4.404, 2.997, 12.214], [4.984, 9.797, 9.305], [3.654, 9.742, 14.651], [4.324, 0.111, 5.645], [2.386, 6.914, 5.866], [5.187, 4.408, 6.318], [7.48, 7.823, 7.752], [9.143, 6.516, 11.141], [4.714, 9.126, 6.19], [2.556, 3.998, 7.174], [10.46, 7.517, 11.42], [9.154, 0.164, 13.335], [5.466, 4.186, 12.358], [10.245, 0.987, 14.184], [6.7, 4.818, 6.695], [1.29, 4.928, 7.586], [7.939, 1.259, 12.755], [8.774, 9.75, 9.062], [6.386, 5.692, 23.751], [1.136, 8.446, 21.991], [4.546, 0.503, 16.208], [1.128, 5.718, 21.8], [0.946, 9.781, 18.148], [7.994, 2.439, 15.095], [0.293, 4.034, 14.244], [4.64, 8.448, 21.979], [4.638, 0.472, 21.794], [6.386, 0.442, 23.747], [2.82, 7.094, 19.495], [2.883, 5.693, 23.745], [9.888, 9.566, 22.288], [8.134, 1.729, 23.384], [2.878, 4.686, 20.145], [8.135, 6.978, 23.381], [1.241, 0.503, 19.705], [2.415, 3.973, 15.661], [0.975, 4.446, 18.092], [4.636, 1.73, 23.378], [4.634, 3.196, 21.989], [4.507, 0.699, 19.621], [6.443, 4.532, 20.173], [9.886, 8.13, 23.816], [9.855, 7.032, 20.057], [8.122, 0.684, 19.676], [6.384, 8.133, 23.803], [4.616, 5.952, 19.587], [4.636, 6.982, 23.373], [5.099, 1.897, 17.616], [6.384, 2.883, 23.812], [6.334, 1.841, 19.913], [1.132, 3.193, 21.988], [9.883, 5.688, 23.751], [8.142, 8.442, 21.991], [9.866, 8.432, 18.633], [9.881, 4.312, 22.281], [9.882, 2.881, 23.809], [8.117, 4.544, 18.158], [8.139, 7.38, 18.09], [8.081, 5.968, 19.687], [2.882, 4.314, 22.281], [4.2, 10.011, 18.008], [2.889, 8.132, 23.802], [1.378, 2.358, 14.91], [9.889, 0.44, 23.76], [9.807, 3.369, 18.387], [2.083, 2.062, 13.013], [2.883, 2.882, 23.808], [2.889, 9.565, 22.277], [8.141, 0.467, 21.803], [4.637, 5.718, 21.796], [9.852, 9.791, 20.219], [1.134, 1.729, 23.38], [2.89, 0.441, 23.745], [2.784, 1.757, 19.354], [4.84, 7.324, 17.945], [6.344, 9.814, 19.93], [6.408, 3.314, 18.512], [6.386, 4.314, 22.283], [8.132, 3.189, 21.988], [1.133, 6.98, 23.38], [9.858, 4.502, 20.138], [6.091, 9.466, 16.407], [8.133, 5.717, 21.799], [1.141, 5.812, 19.614], [4.87, 4.568, 18.142], [2.91, 9.873, 20.235], [1.131, 0.471, 21.799], [0.744, 7.106, 17.927], [6.392, 9.565, 22.278], [6.436, 8.534, 18.26], [9.073, 3.818, 13.0], [6.212, 9.008, 14.312], [3.026, 3.32, 17.743], [9.798, 10.135, 11.893], [9.37, 5.377, 9.963], [2.877, 6.238, 11.592], [2.79, 8.252, 17.711], [2.692, 6.526, 14.244], [1.157, 5.564, 15.385], [8.408, 1.192, 10.458], [8.954, 0.886, 16.291], [0.017, 2.314, 16.653], [5.78, 1.058, 14.497], [10.041, 1.757, 19.585], [8.318, 9.871, 18.176], [2.791, 1.435, 16.024], [6.376, 7.06, 19.889], [2.927, 7.222, 9.785]]}, "structure_after_r2SCAN": {"cell_angstrom": [10.5, 10.5, 29.0], "elements": "O O Si O O O O Si O O O Si O O O Si O Si Si O O O O O O O Si O Si Si O O O Si O O Si O Si O Si O O O O Si O O Si O Si O O O O Si O O Si O O Si Si O O Si Si O Si Si O O O O Hf O O O O O O O O O Hf Hf O Hf Hf O O Hf O Hf O O O Hf O Hf Hf O O O O O O Hf Hf O O O Hf Hf O O Hf O Hf O O Hf O O O Hf O O O O Hf Hf O Hf O O O Hf O O O O Hf Hf Ca Ca Ca O O O Bi O Bi Ca Bi O O O O O O Bi", "tags": "100010011000011001001011001001101010111110011001111100111000010011110011221211122212221211122112112121212221221112121211222212211112221121112121111111111111111111", "positions_angstrom": [[3.82, 0.368, 12.188], [10.329, 9.98, 5.409], [3.38, 1.358, 6.112], [6.757, 5.049, 8.306], [0.771, 9.432, 9.892], [6.169, 8.656, 5.609], [4.841, 9.188, 7.791], [3.312, 9.543, 13.02], [4.92, 5.555, 13.127], [3.032, 5.545, 5.184], [8.821, 7.913, 5.485], [7.364, 7.682, 6.153], [7.902, 3.769, 6.337], [8.122, 7.525, 10.336], [2.961, 2.008, 10.295], [0.332, 0.782, 6.228], [10.494, 8.426, 7.518], [4.087, 2.12, 9.143], [10.331, 9.633, 8.607], [9.469, 2.91, 8.333], [9.712, 2.974, 10.862], [4.723, 3.605, 8.933], [4.642, 6.289, 9.13], [5.208, 0.934, 9.449], [10.488, 4.592, 6.629], [1.016, 7.548, 5.218], [9.999, 3.932, 9.63], [3.54, 8.05, 5.847], [9.413, 3.357, 6.773], [3.651, 6.607, 12.966], [8.637, 5.872, 12.419], [0.295, 0.471, 7.831], [8.349, 9.59, 14.028], [10.304, 8.426, 5.887], [4.25, 8.168, 12.725], [1.853, 0.997, 5.792], [0.472, 9.049, 11.479], [6.438, 9.319, 9.812], [3.227, 1.884, 11.938], [6.618, 3.454, 13.081], [6.922, 2.018, 13.844], [9.912, 2.078, 5.905], [6.963, 6.157, 5.849], [6.026, 4.719, 10.875], [0.983, 4.442, 9.088], [3.625, 4.202, 5.95], [1.872, 6.428, 7.35], [1.78, 9.198, 12.409], [7.665, 8.506, 9.198], [3.786, 9.137, 10.118], [5.507, 4.961, 9.362], [8.006, 2.099, 17.818], [3.558, 1.579, 7.719], [3.666, 2.724, 5.261], [4.338, 3.07, 12.114], [4.976, 9.802, 9.305], [3.639, 9.758, 14.566], [4.324, 0.111, 5.645], [2.386, 6.914, 5.866], [5.187, 4.408, 6.318], [7.48, 7.823, 7.752], [9.153, 6.517, 11.105], [4.714, 9.126, 6.19], [2.556, 3.998, 7.174], [10.474, 7.511, 11.377], [9.148, 0.201, 13.256], [5.411, 4.244, 12.319], [10.24, 1.044, 14.062], [6.7, 4.818, 6.695], [1.29, 4.928, 7.586], [7.945, 1.285, 12.646], [8.768, 9.767, 9.029], [6.291, 5.768, 23.559], [1.041, 8.522, 21.798], [4.526, 0.59, 16.07], [1.033, 5.795, 21.607], [0.833, 9.89, 17.94], [7.953, 2.476, 14.971], [0.245, 4.116, 14.227], [4.545, 8.524, 21.787], [4.544, 0.549, 21.602], [6.292, 0.518, 23.554], [2.731, 7.197, 19.312], [2.789, 5.77, 23.553], [9.794, 9.642, 22.096], [8.04, 1.805, 23.191], [2.789, 4.773, 19.916], [8.04, 7.054, 23.189], [1.152, 0.592, 19.524], [2.434, 4.03, 15.526], [0.886, 4.566, 17.851], [4.541, 1.807, 23.185], [4.54, 3.273, 21.796], [4.426, 0.777, 19.48], [6.362, 4.625, 19.978], [9.791, 8.207, 23.623], [9.772, 7.123, 19.88], [8.034, 0.774, 19.52], [6.289, 8.21, 23.61], [4.533, 6.048, 19.404], [4.541, 7.059, 23.18], [5.06, 2.021, 17.383], [6.289, 2.96, 23.62], [6.243, 1.934, 19.718], [1.037, 3.27, 21.796], [9.788, 5.765, 23.559], [8.047, 8.519, 21.798], [9.779, 8.511, 18.458], [9.786, 4.389, 22.089], [9.788, 2.958, 23.616], [8.043, 4.622, 17.967], [8.064, 7.452, 17.899], [8.0, 6.047, 19.503], [2.788, 4.39, 22.089], [4.138, 10.114, 17.835], [2.794, 8.209, 23.61], [1.34, 2.422, 14.835], [9.794, 0.517, 23.568], [9.733, 3.459, 18.214], [2.004, 2.131, 12.898], [2.789, 2.959, 23.616], [2.794, 9.642, 22.085], [8.047, 0.544, 21.611], [4.542, 5.794, 21.603], [9.773, 9.876, 20.028], [1.039, 1.806, 23.188], [2.796, 0.518, 23.552], [2.712, 1.834, 19.193], [4.752, 7.432, 17.773], [6.256, 9.903, 19.758], [6.336, 3.413, 18.321], [6.291, 4.391, 22.09], [8.038, 3.266, 21.796], [1.038, 7.056, 23.187], [9.787, 4.589, 19.931], [6.065, 9.565, 16.265], [8.039, 5.794, 21.607], [1.062, 5.91, 19.428], [4.811, 4.678, 17.952], [2.816, 9.939, 20.022], [1.037, 0.547, 21.607], [0.662, 7.197, 17.745], [6.298, 9.642, 22.085], [6.366, 8.609, 18.112], [9.045, 3.826, 13.026], [6.202, 9.042, 14.217], [2.98, 3.414, 17.631], [9.786, 10.142, 11.818], [9.386, 5.411, 9.892], [2.961, 6.199, 11.556], [2.708, 8.38, 17.543], [2.667, 6.643, 14.2], [1.139, 5.62, 15.392], [8.425, 1.241, 10.408], [8.925, 0.912, 16.215], [-0.006, 2.341, 16.536], [5.751, 1.064, 14.309], [9.961, 1.85, 19.407], [8.233, 9.957, 18.016], [2.743, 1.472, 15.866], [6.304, 7.155, 19.707], [2.897, 7.235, 9.797]]}, "run_times": ["melt and quench of 2 cells with the learned potential PET-MAD, 64 runs (162 atoms): 3,067 to 6,773 s each on 4 vCPUs (AMD EPYC, Intel Xeon).", "r²SCAN relaxation, 128 runs (162 atoms): 112 to 903 s each on 16 vCPUs (AMD EPYC, Intel Xeon).", "HSE06 single point, 4 runs (162 atoms): 463 to 796 s each on 16 vCPUs (AMD EPYC)."]}